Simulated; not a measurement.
{"formula": "V2Rh3In", "space_group": "P4/mmm", "property": "magnetic ground state among collinear orders", "method": {"name": "r²SCAN", "program": "dft", "known_error": "On metals of V to Ni other than oxides and halides in our tests, it told rightly whether a magnet has a net moment or is an antiferromagnet in 82 of 96, made strong magnets' net moments 14% too large on average, and gave moments to 13 of 22 that have no magnetic order. Its competing phases and elements may have used any of our builds. Put on one zero, their energies agreed within 0.13 meV per atom in nine of ten, but about one magnetic run in fifty ended in another state."}, "notes": ["The moments are spins alone, and a site's is that within a sphere whose radius is about 0.4 of its atom's shortest bond.", "A label such as Rh2 counts that element's sites, in the structure's order.", "Plain r²SCAN's moments in the antiferromagnetic metals that we tested were about right where the measured ones are large, but 1 to 2 μB too high where those are about 2 μB or less. Plain r²SCAN also gives moments, small or large, to many metals that have no magnetic order."], "caution": "Some of these results are doubtful; see the notes after them.", "structure": {"cell": {"a": 2.858, "c": 10.728}, "sites": [["V", "2g", 0, 0, 0.1619], ["Rh", "1c", 0.5, 0.5, 0], ["Rh", "2h", 0.5, 0.5, 0.3121], ["In", "1b", 0, 0, 0.5]], "relaxed_in": "r²SCAN", "starting_structure": "a calculated one from the Alexandria database"}, "values": {"magnetic_order": "antiferromagnetic", "kind_of_order_is_decided_in_this_method": false, "net_moment_μB_per_formula_unit": 0.0, "site_moments_μB": {"V": [1.07, -1.07], "Rh2": [0.07, -0.07]}, "list_of_orders": [{"order": "the ground state's order (spins opposed in none of the V–V pairs at 2.86 Å, all at 3.48 Å and all at 7.24 Å)", "energy_meV_per_magnetic_atom": -7.7}, {"order": "spins opposed in none of the V–V pairs at 2.86 Å, all at 3.48 Å and none at 7.24 Å", "energy_meV_per_magnetic_atom": -2.7}, {"order": "spins opposed in none of the V–V pairs at 2.86 Å, none at 3.48 Å and all at 7.24 Å", "energy_meV_per_magnetic_atom": -2.3}, {"order": "parallel spins", "energy_meV_per_magnetic_atom": 0}]}, "ground_state": {"method": "r²SCAN", "program": "dft", "energy_above_hull_meV_per_atom": 38}, "notes_on_the_results": {"notes": ["By their coarse meshes of k-points, the list's energies can be several meV off.", "The magnetic order is undecided, since the lowest states are too close to rank with confidence. One of them has a net moment of 2.4 μB per formula unit, and the values are for another. Spins are parallel out to 2.86 Å, and opposed in all of the V–V pairs at 3.47 Å and in none at 4.04 Å. The spins form alternating (001) layers, 3.5 to 7.3 Å apart.", "This is the lowest state found from 15 collinear starts. The list's distances and energies, per V, are from rougher runs with fewer k-points, on the structure relaxed from parallel spins. With the two compared states relaxed and with the full k-points, this state lies 3.6 meV per V below parallel spins. The list leaves out further states, from +7.8 up."]}}